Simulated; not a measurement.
{"guest": "S", "face": "IrAl(110)", "about": "S on the face and between the atoms under it. That bears on whether it gathers at the face of a growing film of IrAl, or is buried in it. The face was cut from the crystal with a = 3.01 Å, with Al and Ir outermost.", "coverage": "1 S atom in the cell, or 2.0 on each nm²", "method": "Plane-wave PAW DFT in VASP 6.6.1, with its usual datasets at 450 eV. rev-vdW-DF2 made the structures, from the proposals of the learned potential PET-MAD. RPBE, BEEF-vdW and r²SCAN+rVV10 are single points on those, with all lengths scaled to each one's own lattice. The face is an ideal one, in a small cell with no other defect, and energies are electronic unless they say otherwise. The slab is Al24Ir24, 10.8 Å thick with its lowest 16 atoms held, in a cell of 0.51 nm² by 24.1 Å. Its k-mesh is 3×3 for structures and 5×5 for energies, which are extrapolated from a Gaussian smearing of 0.2 eV, and have a dipole correction. The slab's runs have no spin, and each state was tested for a magnet from one start in rev-vdW-DF2. Against rev-vdW-DF2's, lengths are +0.8% in RPBE, +0.5% in BEEF-vdW, -0.5% in r²SCAN+rVV10. A depth is measured from the surface that a ball of radius 4 Å traces as it rolls over the film's nuclei. An atom is on the face where that is negative, shallow down to 2.15 Å, and deep from there to 4.3 Å.", "search": "PET-MAD relaxed 90 starts of the atom, on the face and under it, and found 6 minima that leave the other atoms on their sites. DFT relaxed the lowest few of each zone, and also started in up to three shallow holes where PET-MAD has no minimum. A zone's state is the lowest that ended there. Any structure in which whole planes of the film had slid was set aside, even if lower, since these values are for the unfaulted film. PET-MAD then tried 9 bands between near minima, and 48 pushes of the atom. A top is the highest saddle that DFT converged on the lowest route that was found between two states, and was followed down on both sides. A route may begin at any site on the face whose depth is less than −0.8 Å, since moves along the face are taken to be easier. A lower state or route may exist, and a hop this near the face needn't have the bulk's barrier. Last, as a test, each buried state with a film atom over 0.6 Å off its clean site was shaken at random, by about 0.08 Å an atom, and relaxed again. One such shake can miss an unstable state.", "known_errors": ["Our check against measurements, mostly quoted ones, had only lone atoms in pure metals, with no halogen and only two on a lattice site. It added the interstitials' zero-point energies. For the deepest H's energy against the enthalpy of solution in the bulk, in 14 cases (H), rev-vdW-DF2 was off by a mean 0.11 eV (24% of their mean size), and by 21% in the changes between them, which met our mark. The first figure is 42% in RPBE, 52% in BEEF-vdW and 23% in r²SCAN+rVV10. For the face's state against the deepest, beside the enthalpy of segregation, in 15 cases (C, S, Si and H), rev-vdW-DF2 was off by a mean 0.29 eV (23% of their mean size), and by 56% in the changes between them, which missed our mark. The first figure is 25% in RPBE, 25% in BEEF-vdW and 30% in r²SCAN+rVV10. Those on a lattice site were off by 0.70 eV (50%) and 0.75 eV (79%), against measurements that we had marked beforehand as weak.", "For the barriers against measured ones, most of which are of diffusion in the bulk and were set beside the inner hop's, in 15 cases (C, H, N and O), rev-vdW-DF2 was off by a mean 0.24 eV (18% of their mean size), and by 34% in the changes between them, which missed our mark. The first figure is 17% in RPBE, 19% in BEEF-vdW and 19% in r²SCAN+rVV10.", "In random samples, the differences between a case's states and tops moved by a mean 0.01 eV (1% of their mean size) and at most 0.10 eV, in 174 cases, with two more k-points each way in rev-vdW-DF2. Lone atoms' formation energies then moved by a mean 0.01 eV (1% of their mean size) and at most 0.14 eV, in 171 cases. The Bader charges' grid wasn't tested.", "Our DFT code, a second code with its own datasets, differed on the energies between states and tops by a mean 0.02 eV (1% of their mean size) and at most 0.14 eV, in 122 cases, and in r²SCAN+rVV10 by a mean 0.02 eV (1% of their mean size) and at most 0.15 eV, in 122 cases. It didn't repeat the formation energies.", "On lattice sites, a larger slab moved those differences in rev-vdW-DF2 by a mean 0.11 eV (13% of their mean size) and at most 0.53 eV, in 18 cases, and the formation energies by a mean 0.09 eV (5% of their mean size) and at most 0.59 eV, in 20 cases.", "Between the atoms, a larger slab moved those differences in rev-vdW-DF2 by a mean 0.08 eV (4% of their mean size) and at most 0.37 eV, in 9 cases, and the formation energies by a mean 0.05 eV (4% of their mean size) and at most 0.20 eV, in 9 cases.", "With three times the starts, on the same potential, 1 of 119 states and 1 of 15 tops were new or over 0.05 eV lower."], "states": {"on the face": {"formation_energy_eV": {"from": "H2S less H2, in the gas", "rev-vdW-DF2": -1.57, "RPBE": -1.13, "BEEF-vdW": -1.39, "r²SCAN+rVV10": -1.57, "range": "0.44 eV, 31% of their mean size", "signs": "agree"}, "in_rev-vdW-DF2": {"depth_Å": -2.03, "height_over_the_clean_face's_outermost_atoms_Å": 1.58, "nearest_neighbours_Å": {"Al": [2.26], "Ir": [2.42, 2.42]}, "bader_charge_e": -0.74, "largest_move_of_a_film_atom_Å": 0.16, "strain_energy_of_the_film_without_its_guests_on_the_structures_mesh_eV": 0.34, "wavenumbers_cm-1": "201 229 326", "it_and_its_neighbours_Å": "S 0.00 0.00 1.58; Al 0.95 1.34 0.03; Ir -1.64 0.22 -0.18; Ir 0.75 -1.48 -0.18"}}, "shallow": "No minimum was found that leaves the other atoms on their sites. DFT's starts there ended 2 on the face. The lowest structure at that depth, with whole planes of the film slid sideways, lies +6.19 eV from the state on the face, in rev-vdW-DF2 on the structures' mesh.", "deep": {"formation_energy_eV": {"from": "H2S less H2, in the gas", "rev-vdW-DF2": 5.19, "RPBE": 5.63, "BEEF-vdW": 5.4, "r²SCAN+rVV10": 5.96, "range": "0.77 eV, 14% of their mean size", "signs": "agree"}, "energy_over_that_on_the_face_eV": {"rev-vdW-DF2": 6.76, "RPBE": 6.76, "BEEF-vdW": 6.79, "r²SCAN+rVV10": 7.53, "range": "0.77 eV, 11% of their mean size", "signs": "agree"}, "in_rev-vdW-DF2": {"depth_Å": 2.6, "height_over_the_clean_face's_outermost_atoms_Å": -2.59, "nearest_neighbours_Å": {"Al": [2.15, 2.15], "Ir": [2.19, 2.22, 2.47]}, "bader_charge_e": -1.05, "largest_move_of_a_film_atom_Å": 0.69, "strain_energy_of_the_film_without_its_guests_on_the_structures_mesh_eV": 4.45, "wavenumbers_cm-1": "345 420 465", "it_and_its_neighbours_Å": "S 0.00 0.00 -2.59; Al -1.82 0.73 -1.72; Al 1.31 -1.47 -1.73; Ir -0.36 -0.52 -4.69; Ir 1.22 1.72 -1.88; Ir -1.42 -2.01 -2.37"}}}, "barriers": {"from the face to the deep state": "Unknown, which doesn't show that it's high. The search hadn't ended after 170 DFT calculations."}, "doubts": ["Some of these results are doubtful; see the notes after them."], "notes_on_the_results": {"doubts": ["The deep state has a whole plane of the film shifted sideways by 0.4 Å, so its energy may depend on the slab's size."]}, "run_times": ["rev-vdW-DF2 single points on a crystal at several volumes in VASP (2 atoms): 395 s on 16 vCPUs (AMD EPYC).", "RPBE single points on a crystal at several volumes in VASP (2 atoms): 24 s on 16 vCPUs (AMD EPYC).", "BEEF-vdW single points on a crystal at several volumes in VASP (2 atoms): 438 s on 16 vCPUs (AMD EPYC).", "r²SCAN+rVV10 single points on a crystal at several volumes in VASP (2 atoms): 107 s on 16 vCPUs (AMD EPYC).", "a search with the learned potential PET-MAD, 4 runs (48 to 49 atoms): 42 to 1,257 s each on 16 vCPUs (AMD EPYC, Intel Xeon).", "rev-vdW-DF2 relaxation of a slab in VASP, with the learned potential PET-MAD choosing the steps, 12 runs (48 to 49 atoms): 291 to 1,359 s each on 16 vCPUs (AMD EPYC, Intel Xeon).", "rev-vdW-DF2 single point on a slab in VASP, with Bader's charges by critic2, 4 runs (48 to 49 atoms): 272 to 373 s each on 16 vCPUs (AMD EPYC, Intel Xeon).", "RPBE, BEEF-vdW and r²SCAN+rVV10 single points on a slab in VASP, 3 runs (48 to 49 atoms): 1,380 to 1,707 s each on 16 vCPUs (AMD EPYC).", "rev-vdW-DF2 test for spin in VASP (48 atoms): 706 s on 16 vCPUs (AMD EPYC).", "rev-vdW-DF2 test for spin, force constants of a guest, and single point without it in VASP, 2 runs (49 atoms): 985 to 1,166 s each on 16 vCPUs (AMD EPYC).", "rev-vdW-DF2 search for a saddle in VASP, with the learned potential PET-MAD choosing the steps (49 atoms): 764 s on 16 vCPUs (AMD EPYC).", "rev-vdW-DF2 relaxations from a saddle's two sides in VASP, with the learned potential PET-MAD choosing the steps (49 atoms): 1,014 s on 16 vCPUs (AMD EPYC).", "rev-vdW-DF2 band between two minima in VASP, with the learned potential PET-MAD choosing the steps (49 atoms): 8,570 s on 32 vCPUs (Intel Xeon).", "rev-vdW-DF2 relaxation of a molecule, and its single points in four functionals, in VASP, 2 runs (2 to 3 atoms): 132 to 206 s each on 16 vCPUs (AMD EPYC)."]}